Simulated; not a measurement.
{"formula": "Mg2CoAuN", "space_group": "P4/mmm", "property": "plasma frequency and Fermi velocity", "method": {"name": "r²SCAN", "program": "The DFT code and BoltzTraP2 26.3.1", "known_error": "In our tests on 28 metals, its plasma frequencies missed the measured ones by 13% in the median and were mostly too high, most of all in the magnets Fe and FeSn, at 1.7 and 2.6 times the measured."}, "notes": ["BoltzTraP2 interpolated the bands from 150 irreducible k-points. The sums over the Fermi surface are at 300 K, without spin–orbit coupling. The plasma frequency is Drude's, unscreened. All electrons are taken to have one mean free path λ, which isn't calculated. Correlations that make electrons heavier are left out.", "These are the figures of the magnetic order that is given, and can change much with that order.", "The remaining notes are on the crystal's structure and ground state.", "r²SCAN can give a metal moments that are too large, or that the real one lacks, and can choose the wrong order.", "r²SCAN puts the magnetic metals Cr, Fe and Co too low in energy beside many of their compounds, so this crystal's energy above the hull may be too high."], "values": {"plasma_frequency_eV": 4.45, "rms_fermi_velocity_1e5_m_per_s": 6.61, "resistivity_times_mean_free_path_1e-16_ohm_m2": 17.1, "lowest_plasma_frequency_eV": 2.54, "highest_plasma_frequency_eV": 6.81, "resistivity_times_mean_free_path_along_best_axis_1e-16_ohm_m2": 7.74, "resistivity_times_mean_free_path_along_worst_axis_1e-16_ohm_m2": 43.2}, "structure": {"cell": {"a": 4.315, "c": 3.667}, "sites": [["Mg", "2e", 0, 0.5, 0.5], ["Co", "1a", 0, 0, 0], ["Au", "1c", 0.5, 0.5, 0], ["N", "1b", 0, 0, 0.5]], "relaxed_in": "r²SCAN", "starting_structure": "a calculated one from the Alexandria database"}, "ground_state": {"method": "r²SCAN", "program": "dft", "energy_above_hull_meV_per_atom": 143, "magnetic_order": "antiferromagnetic"}, "notes_on_the_results": {"notes": ["The plasma frequency is 2.54 eV in the ab plane and 6.81 along c, with a root mean square of 4.45. On their own k-mesh, these sums have 0.24 states per eV and atom at the Fermi level.", "The resistivity times λ is 43.2 × 10⁻¹⁶ Ω m² in the ab plane and 7.74 along c, with a harmonic mean of 17.1."]}, "run_times": {"this_property": ["r²SCAN single point with band energies, 3 runs (10 atoms, 648 k-points, spin-polarised): from 8 s (bands at 69 k-points) to 11 s (bands at 320 k-points) on 16 vCPUs (AMD EPYC), summing to 27 s.", "BoltzTraP2, band interpolation and Boltzmann transport, 2 runs (10 atoms, 8 bands): 7 s (69 irreducible k-points) and 10 s (150 irreducible k-points) on 4 vCPUs (AMD EPYC).", "Together these used 8.3 vCPU-minutes."]}}